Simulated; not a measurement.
{"material": "amorphous Al₃₄Ge₃₁Si₃₀Sr₅ oxide", "family": "silicate glasses and oxynitrides", "design": {"base": "Al", "second": "Sr", "second_percent": 5, "third": "Si", "third_percent": 30, "fourth": "Ge", "fourth_percent": 31, "nitrogen": 0}, "nominal_atomic_percent": {"Al": 12.23, "Ge": 11.15, "O": 64.03, "Si": 10.79, "Sr": 1.8}, "method": "One cell of this glass, which learned potentials quenched from the melt and DFT then relaxed. One cell's values scatter about the glass's. Springs kept the hot anions from pairing. So fast a quench leaves more disorder than a real glass has, and the composition may really crystallise or unmix. VASP then calculated the cells in r²SCAN+rVV10 at one k-point, without spin. A cell counts as relaxed if no force is over 0.15 eV/Å. A learned potential proposes how the ions follow a strain or a field, and directions in which it slides are pinned. That can leave one cell's modulus a fifth too high. The moduli are Voigt's averages, an upper bound. Neighbours are counted within 1.32 times the cation's usual distance to its three nearest anions, and their means are over the cations. The mean bond length averages each kind of bond's median. The formation energy is from the elements' crystals and molecules, whose runs had their own cutoff and k-meshes, with no correction. The electrons' responses are plain r²SCAN's. The spectrum is of independent electrons on a finer mesh, with the empty bands raised by HSE06's shift. Tauc's line is fitted where α is 30,000 to 200,000 per cm, and no gap is given where it ends well below the cells' lowest transitions. The index is at 633 nm, from ε∞ in a finite field, with that spectrum's dispersion.", "check_against_measurements": {"summary": "Against measurements on dense films and bulk glasses of oxides and oxynitrides, this method's mean error, and its root-mean-square error in a change, were: density 1% low and 5% (45 cases); Young's modulus 18% low and 21% (29 cases); index 1% high and 3% (34 cases); dielectric constant κ 3% low and 37% (76 cases); Tauc gap 13% low and 23% (31 cases, and 1 with no value). Over amorphous materials of all sorts, they were 1% high and 2% for 50 bond lengths, and 1% high and 13% for 53 coordination numbers. No formation energy or thermal conductivity was compared.", "properties": {"density": {"bar": "met", "least_change_taken_as_resolved": "12%"}, "Young's modulus": {"bar": "missed, with an error in a change of 21% (23% among films), against a bar of 11% and 64% for predicting no change", "least_change_taken_as_resolved": "26%"}, "refractive index": {"bar": "missed, with an error in a change of 4.1% among films, against a bar of 3.5% and 19% for predicting no change", "least_change_taken_as_resolved": "7%"}, "dielectric constant κ": {"bar": "missed, with an error in a change of 37% (45% among films), against a bar of 15% and 90% for predicting no change", "least_change_taken_as_resolved": "57%"}, "Tauc gap": {"bar": "missed, with an error in a change of 23%, against a bar of 9% and 39% for predicting no change", "least_change_taken_as_resolved": "26%"}, "mean bond length": {"bar": "missed, with an error in a change of 2.7% among films, against a bar of 2% and 22% for predicting no change", "least_change_taken_as_resolved": "4%"}, "mean coordination number": {"bar": "missed, with an error in a change of 13% (15% among films), against a bar of 10% and 69% for predicting no change", "least_change_taken_as_resolved": "17%"}}}, "atoms_in_the_cell": {"Al": 12, "Ge": 11, "O": 63, "Si": 11, "Sr": 1}, "density_g_per_cm3": 3.146, "youngs_modulus_gpa": 70.171, "mean_coordination": 4.2, "mean_bond_length_angstrom": 1.763, "formation_energy_ev_per_atom": -2.62, "static_dielectric_constant": 5.999, "refractive_index": 1.604, "tauc_gap_ev": 4.945, "bulk_modulus_gpa": 43.478, "shear_modulus_gpa": 28.501, "electronic_dielectric_constant": 2.533, "hse06_gap_between_levels_at_gamma_ev": 4.737, "failures": [], "structure_from_the_learned_potential": {"cubic_cell_side_angstrom": 11.057, "positions_angstrom": {"Al": [[4.174, 9.382, 8.224], [4.967, 2.397, 2.747], [9.763, 3.846, 6.117], [5.778, 5.193, 9.615], [4.544, 4.122, 5.375], [3.301, 4.316, 2.252], [7.309, 7.838, 1.162], [8.707, 6.187, 10.198], [1.548, 9.323, 7.536], [6.247, 0.812, 9.001], [6.484, 2.694, 6.566], [10.399, 10.295, 6.311]], "Ge": [[0.736, 4.543, 3.706], [7.527, 5.504, 5.226], [2.144, 0.913, 6.811], [0.761, 5.244, 10.377], [5.78, 10.756, 5.911], [1.329, 7.125, 5.22], [8.404, 10.687, 0.377], [10.015, 7.276, 7.189], [0.752, 9.571, 3.495], [6.833, 8.942, 9.386], [9.049, 5.259, 2.304]], "O": [[7.031, 2.112, 8.156], [5.402, 1.319, 10.418], [1.889, 5.621, 4.525], [8.898, 3.54, 1.917], [8.303, 1.299, 0.925], [2.414, 1.078, 5.116], [0.39, 2.352, 9.635], [8.497, 6.448, 1.114], [10.913, 10.35, 4.702], [10.012, 10.666, 10.77], [5.063, 6.373, 10.62], [4.813, 3.768, 9.76], [8.959, 0.171, 6.202], [2.546, 8.558, 8.896], [6.877, 9.533, 5.336], [10.799, 8.899, 7.447], [7.866, 9.487, 1.456], [7.639, 7.813, 10.421], [7.46, 10.639, 9.839], [7.894, 5.738, 3.56], [4.346, 3.797, 3.653], [2.897, 1.973, 10.348], [5.71, 7.616, 1.722], [6.587, 6.962, 5.829], [1.231, 6.906, 10.579], [1.296, 4.707, 8.778], [8.406, 2.724, 5.85], [4.726, 2.709, 6.389], [4.257, 3.046, 1.222], [5.583, 10.804, 7.67], [10.777, 3.647, 4.764], [6.389, 4.243, 5.527], [7.454, 8.655, 7.806], [7.497, 4.948, 9.943], [1.467, 3.924, 0.321], [2.399, 10.12, 3.337], [10.106, 5.063, 10.602], [8.774, 1.308, 3.618], [0.183, 6.367, 6.362], [6.677, 1.149, 5.398], [1.941, 2.513, 7.437], [2.067, 8.414, 6.109], [5.178, 9.216, 9.654], [11.013, 9.976, 1.996], [4.164, 5.763, 5.868], [10.382, 3.344, 7.639], [3.604, 5.903, 1.75], [4.315, 10.373, 5.141], [10.713, 5.512, 2.66], [0.666, 7.858, 3.757], [0.903, 1.1, 0.76], [0.683, 11.046, 7.214], [4.198, 0.936, 3.103], [8.98, 8.009, 5.887], [6.648, 2.426, 2.682], [1.818, 3.589, 2.8], [9.473, 6.78, 8.707], [4.725, 8.185, 7.076], [8.849, 5.338, 6.305], [2.987, 10.606, 7.617], [3.371, 8.145, 0.45], [1.327, 9.628, 10.828], [5.722, 5.86, 8.011]], "Si": [[7.45, 8.355, 6.236], [0.349, 10.617, 0.582], [8.362, 1.239, 5.188], [4.391, 2.556, 10.669], [4.454, 6.976, 0.902], [1.437, 2.337, 10.902], [5.079, 6.654, 6.812], [2.148, 8.259, 10.49], [3.316, 0.123, 4.128], [0.784, 3.243, 8.295], [8.151, 2.144, 2.342]], "Sr": [[8.831, 2.984, 9.782]]}}, "structure_relaxed_by_dft": {"cubic_cell_side_angstrom": 11.009, "positions_angstrom": {"Al": [[4.156, 9.357, 8.199], [4.961, 2.397, 2.742], [9.713, 3.836, 6.098], [5.756, 5.164, 9.575], [4.48, 4.094, 5.37], [3.276, 4.283, 2.238], [7.285, 7.804, 1.162], [8.673, 6.154, 10.17], [1.533, 9.289, 7.507], [6.228, 0.805, 8.956], [6.435, 2.671, 6.527], [10.341, 10.26, 6.309]], "Ge": [[0.741, 4.493, 3.688], [7.482, 5.469, 5.208], [2.153, 0.928, 6.774], [0.765, 5.242, 10.356], [5.734, 10.702, 5.864], [1.341, 7.075, 5.197], [8.376, 10.64, 0.356], [9.961, 7.224, 7.153], [0.715, 9.523, 3.475], [6.806, 8.897, 9.327], [9.043, 5.24, 2.288]], "O": [[6.996, 2.113, 8.114], [5.407, 1.308, 10.39], [1.91, 5.559, 4.507], [8.906, 3.52, 1.908], [8.27, 1.301, 0.906], [2.384, 1.071, 5.069], [0.402, 2.359, 9.603], [8.479, 6.433, 1.112], [10.835, 10.299, 4.689], [9.98, 10.627, 10.683], [5.014, 6.335, 10.573], [4.776, 3.745, 9.692], [8.897, 0.175, 6.202], [2.539, 8.529, 8.862], [6.843, 9.493, 5.276], [10.743, 8.855, 7.421], [7.833, 9.453, 1.449], [7.6, 7.767, 10.372], [7.445, 10.595, 9.766], [7.879, 5.703, 3.549], [4.317, 3.784, 3.644], [2.891, 1.932, 10.316], [5.694, 7.562, 1.733], [6.538, 6.934, 5.779], [1.21, 6.911, 10.558], [1.3, 4.719, 8.749], [8.355, 2.726, 5.811], [4.67, 2.661, 6.358], [4.252, 3.042, 1.215], [5.562, 10.754, 7.629], [10.705, 3.617, 4.734], [6.327, 4.223, 5.516], [7.446, 8.616, 7.751], [7.464, 4.91, 9.921], [1.508, 3.924, 0.329], [2.357, 10.09, 3.276], [10.066, 5.028, 10.594], [8.743, 1.284, 3.593], [0.184, 6.31, 6.328], [6.631, 1.147, 5.354], [1.937, 2.536, 7.389], [2.062, 8.378, 6.083], [5.154, 9.187, 9.627], [10.918, 9.923, 1.975], [4.111, 5.729, 5.893], [10.333, 3.34, 7.616], [3.565, 5.878, 1.755], [4.267, 10.299, 5.103], [10.709, 5.498, 2.64], [0.673, 7.804, 3.731], [0.879, 1.118, 0.79], [0.687, 0.001, 7.18], [4.207, 0.926, 3.084], [8.946, 7.952, 5.826], [6.639, 2.464, 2.67], [1.81, 3.515, 2.785], [9.459, 6.743, 8.696], [4.713, 8.166, 7.05], [8.79, 5.318, 6.316], [2.982, 10.579, 7.595], [3.365, 8.132, 0.472], [1.35, 9.629, 10.785], [5.741, 5.852, 7.981]], "Si": [[7.422, 8.32, 6.178], [0.343, 10.587, 0.58], [8.319, 1.233, 5.162], [4.379, 2.535, 10.624], [4.428, 6.946, 0.914], [1.44, 2.333, 10.877], [5.058, 6.632, 6.794], [2.148, 8.248, 10.459], [3.288, 0.116, 4.081], [0.787, 3.256, 8.264], [8.135, 2.14, 2.325]], "Sr": [[8.797, 2.947, 9.737]]}}, "run_times": ["melt and quench on the learned potential PET-MAD-S 1.6 (with VASP's single points, to correct its pressure), 6 runs (97 to 100 atoms): 6,940 to 15,008 s each on 4 vCPUs (AMD EPYC).", "r²SCAN+rVV10 relaxation in VASP, 6 runs (97 to 100 atoms): 411 to 1,708 s each on 16 vCPUs (AMD EPYC, Intel Xeon).", "r²SCAN response to a field in VASP, 4 runs (97 to 100 atoms): 1,351 to 2,118 s each on 16 vCPUs (AMD EPYC).", "r²SCAN response to a field in VASP (again, by damped steps, as the Born charges had missed their sum rule), 3 runs (98 to 100 atoms): 1,293 to 4,005 s each on 16 vCPUs (AMD EPYC, Intel Xeon).", "r²SCAN+rVV10 force constants in VASP, 4 runs (97 to 100 atoms): 952 to 1,746 s each on 16 vCPUs (AMD EPYC, Intel Xeon).", "r²SCAN+rVV10 elastic constants in VASP, 6 runs (97 to 100 atoms): 1,666 to 2,146 s each on 16 vCPUs (AMD EPYC, Intel Xeon).", "HSE06 levels in VASP, 4 runs (97 to 100 atoms): 167 to 208 s each on 16 vCPUs (AMD EPYC, Intel Xeon).", "r²SCAN optical spectrum in VASP, 4 runs (97 to 100 atoms): 464 to 805 s each on 16 vCPUs (AMD EPYC, Intel Xeon)."]}